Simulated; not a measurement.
{"formula": "NpPO4", "space_group": "P2_1/c", "property": "band gap", "method": {"name": "HSE06, without phonons or spin–orbit coupling", "program": "dft", "known_error": "We have no test on such magnets, and in our tests on four magnetic dioxides of actinides HSE06 missed the measured gap by 0.3 eV on average."}, "notes": ["HSE06's band edges were sought on its k-mesh, at points where the ground state's bands lie at or near their edges, and where its own levels pointed to a narrower gap. So a place that symmetry doesn't fix is usually taken from those bands, and is only rough.", "Spin–orbit coupling, which is left out, splits a partly filled f shell, and may change this gap markedly.", "Coordinates of k are in the reciprocal axes of the conventional cell.", "The remaining notes are on the crystal's structure and ground state.", "A partly filled 5f shell has several states in r²SCAN, and a calculation can end in one that is up to 0.1 eV per atom above the lowest, with another gap and another ranking of the magnetic orders.", "The ground state's moments on neptunium are the spins alone, without the orbital moments that spin–orbit coupling brings. The real moments on neptunium, and their order, may be quite different, or they may vanish.", "r²SCAN puts the filled 5f levels of neptunium too high and the empty ones too low, so the real gap may be much wider than r²SCAN's, as it was by 1.5 to 2 eV in our tests of three dioxides.", "r²SCAN can choose the wrong magnetic order, or give one to a crystal that really has none."], "structure": {"cell": {"a": 6.468, "b": 7.032, "c": 8.209, "beta": 126.41}, "sites": [["Np", "4e", 0.1826, 0.1645, 0.2834], ["P", "4e", 0.3074, 0.6642, 0.1945], ["O", "4e", 0.1151, 0.6681, 0.6172], ["O", "4e", 0.196, 0.5069, 0.2521], ["O", "4e", 0.3301, 0.6062, 0.0248], ["O", "4e", 0.417, 0.2164, 0.1286]], "relaxed_in": "r²SCAN", "starting_structure": "a guess, made by putting other elements into another crystal's structure, and relaxing or resizing it with learned potentials"}, "values": {"band_gap_eV": 3.93, "gap_type": "indirect, but nearly direct", "valence_top_at": "zone-boundary point k = (0, 0.5, 0.5)", "conduction_bottom_at": "zone-boundary point k = (0.5, 0.5, 0)", "least_direct_gap_eV": 3.95, "least_direct_gap_at": "near k = (0.17, 0.5, 0.33)", "band_gap_with_spin_orbit_eV": null}, "ground_state": {"method": "r²SCAN", "program": "dft", "energy_above_hull_meV_per_atom": 0, "band_gap_eV": 1.98, "band_gap_with_spin_orbit_eV": 1.82, "magnetic_order": "antiferromagnetic"}, "notes_on_the_results": {"notes": ["HSE06 with spin–orbit coupling isn't set up here for magnets. The change that the coupling makes in r²SCAN would leave a gap of 3.77 eV, but what it does to this partly filled shell there needn't hold in HSE06."]}, "run_times": {"this_property": ["HSE06 single point with band energies, 2 runs (24 atoms, 24 k-points, bands at 7 k-points, spin-polarised): 12 to 21 min each on 16 vCPUs (Intel Xeon).", "PBEsol+U single point, 2 runs (24 atoms, 8 k-points, spin-polarised): 24 s to 3.6 min each on 4 vCPUs (Intel Xeon).", "PBEsol+U search for the lowest filling of the orbitals (24 atoms, 8 k-points, spin-polarised, light settings): 4.8 min on 4 vCPUs (Intel Xeon).", "Together these used 9.4 vCPU-hours."]}}